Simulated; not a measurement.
{"formula": "FePd2", "space_group": "I4/mmm", "property": "phonon-limited electrical resistivity", "method": {"name": "Harmonic phonons and their coupling to each spin's electrons by linear response in PBEsol, without spin–orbit coupling, and then the Boltzmann equation with the spins held in the ground state's order, whose result our own script scales to the converged plasma energies", "program": "dft", "known_error": "It leaves out magnons and disorder of the spins, and in our tests it gave 0.24 to 0.79 times the measured resistivities of seven magnets that are ordered at 300 K, and Fe's current a polarisation of 21%, against 77% measured in a film (arXiv:2412.20531)."}, "notes": ["Its metals are perfectly ordered here, and a real alloy of them may not be. The resistivity is the ordered model's. Scattering by disorder is left out, and can far outweigh the phonons', so the disordered alloy's may be many times higher.", "The mesh of phonons stands for a supercell 11 Å wide.", "The resistivity that is given without an axis is the inverse of the conductivity's mean over directions, any mean free path is a mean too, and each plasma energy a root mean square.", "The current is shared between the spins by Ziman's formula, as if only phonons scattered, and no collision flipped a spin.", "Magnons and disorder of the spins are left out. They add to the resistivity and mix the two spins' currents, the more so the nearer the ordering temperature is, which isn't calculated here.", "A magnet's phonons are interpolated plainly, with no correction from the mesh for the Fermi surface, which can put λ a fifth or more off.", "These numbers are for spins that are held in order, which can itself make directions differ. If the real crystal orders only below 300 K, or not at all, then at 300 K its current isn't polarised, and any disordered moments may scatter more than the phonons do.", "It's in PBEsol since we don't run r²SCAN's linear response on magnets.", "The remaining notes are on the crystal's structure and ground state.", "r²SCAN can give a metal moments that are too large, or that the real one lacks, and can choose the wrong order."], "caution": "Some of these results are doubtful; see the notes after them.", "structure": {"cell": {"a": 2.745, "c": 11.269}, "sites": [["Fe", "2a", 0, 0, 0], ["Pd", "4e", 0, 0, 0.3418]], "relaxed_in": "r²SCAN", "starting_structure": "a calculated one from the Alexandria database"}, "values": {"resistivity_300K_microohm_cm": 2.3, "resistivity_by_axis_300K_microohm_cm": {"a": 2.2, "c": 2.6}, "current_weighted_mean_free_path_300K_nm": 75, "currents_spin_polarisation_towards_the_majority_percent": 87, "largest_size_of_that_polarisation_along_any_direction_percent": 92, "carriers_by_spin": {"majority": {"plasma_energy_eV": 5.1, "states_at_fermi_level_per_eV_per_atom": 0.13, "electron_phonon_coupling_lambda": 0.063, "transport_electron_phonon_coupling": 0.057}, "minority": {"plasma_energy_eV": 3.9, "states_at_fermi_level_per_eV_per_atom": 0.53, "electron_phonon_coupling_lambda": 0.44, "transport_electron_phonon_coupling": 0.46}}}, "ground_state": {"method": "r²SCAN", "program": "dft", "energy_above_hull_meV_per_atom": 0, "magnetic_order": "ferromagnetic"}, "notes_on_the_results": {"notes": ["The values aren't for the structure given, but for the one to which it relaxes again in PBEsol, where its volume is 3.2% smaller. The moments within its atoms' spheres are 7% below the ground state's, and its net moment is 3.68 μB per formula unit, against the ground state's 3.89.", "Any mean free path isn't scaled to the converged plasma energies, and its convergence wasn't checked. With an eighth of the points on the mesh for the Fermi surface, the resistivity differs by up to 8%. For any spin that carries much of the current, the full mesh's density of states is within 3% of the converged one. The phonons' own mesh wasn't refined. The phonons were calculated directly at none of the wavevectors that would double the primitive cell, so an instability there could be missed."]}, "run_times": {"this_property": ["PBEsol single point (3 atoms, 243 k-points, spin-polarised): 6 s on 4 vCPUs (Intel Xeon).", "PBEsol relaxation (3 atoms, 1,125 k-points, spin-polarised, 6 steps): 15 s on 4 vCPUs (Intel Xeon).", "PBEsol relaxation (3 atoms, 5,400 k-points, spin-polarised, 7 steps): 23 s on 16 vCPUs (Intel Xeon).", "PBEsol DFPT electron–phonon coupling with its ground state and Boltzmann resistivity (3 atoms, 675 k-points, 25-point q-mesh, 12,800-point fine k- and q-mesh, spin-polarised): 11 min on 16 vCPUs (AMD EPYC).", "Together these used 3.1 vCPU-hours."]}}